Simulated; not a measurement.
{"material": "amorphous Mg₁O₀.₈₆N₀.₁ on 4H-SiC", "family": "amorphous insulators on GaN and silicon carbide", "design": {"channel": "4H-SiC", "host": "Mg", "guest": "Mg", "share": 0.3, "nitrogen": 0.1}, "what": "one cell of amorphous Mg₁O₀.₈₆N₀.₁", "formula": "Mg68N6O59", "method": "Quenched from the melt with the learned potential PET-MAD, which also gave the vibrations, and relaxed with its cell in r²SCAN (our DFT code). The gap with vibrations is from one snapshot, so its difference from the gap at rest is noisy. A gap is at Γ. It passes over one filled level for every 20 anions, and up to as many empty ones that are spread over fewer than ten atoms. The optical permittivity is from r²SCAN in VASP.", "check_against_measurements": {"summary": "Barriers for holes were compared with 18 photoemission values from three groups, mostly of simple oxides on GaN. A change of insulator within one group's values was 0.63 eV off, against 1.03 eV for predicting no change, but among the metal oxides alone it was hardly better than predicting no change. Barriers for electrons failed the same check (1.6 eV off, no better than no change), and oxynitrides, the interface's own dipole and the other properties are unchecked.", "properties": {"barrier for holes": {"bar": "missed, with an error in a change of 0.63 eV, where 0.5 was allowed and predicting no change gives 1.03", "least_change_taken_as_resolved": "0.65 eV"}}, "failed": {"barrier for electrons": "an error in a change of 1.63 eV, against a bar of 0.50 and 1.60 for predicting no change"}}, "known_limit": "Against 12 measured cases on GaN and SiC, ten of this method's conduction edges were within about 0.8 eV, as often high as low. MgO's was about 3 eV too low, and that of an oxide of Al and Ti 1.5 eV too high. So a change in the barrier for electrons between insulators was no better than predicting none.", "caveats": ["By our own rule, a cell is partly crystallised if its cations' strongest Bragg peak is over half a perfect crystal's. Glassy ones have 0.15 to 0.4 of it, and some lie between.", "The hybrid's gaps of these glasses can miss those of real films by about 2 eV either way. Silica's is 9.9 eV against a measured 8.9 (Afanas'ev and Stesmans, 2000), and MgO's barriers on GaN are 2.3 eV for holes and 0.1 for electrons, against a measured 1.2 and 2.8 (Supardan and colleagues, 2019)."], "quench_ps": 13.8, "partly_crystallised": false, "density_g_cm3": 2.824, "optical_permittivity_zz": 3.119, "gap_ev": {"r2scan": 2.325, "hse06": 3.107, "dielectric_dependent_pbe0": 4.397, "dielectric_dependent_pbe0_with_vibrations": 4.159}, "cations": {"Mg": {"anions_around": 4.515, "median_bond_angstrom": 2.036}}, "largest_force_left_ev_angstrom": 0.036, "structure_from_learned_potential": {"lattice_angstrom": [[11.665, 0.0, 0.0], [0.0, 11.665, 0.0], [0.0, 0.0, 11.665]], "sites_fractional": [["Mg", 0.1654, 0.5592, 0.7898], ["O", 0.8999, 0.8351, 0.4304], ["Mg", 0.5848, 0.606, 0.9281], ["O", 0.8242, 0.2319, 0.7172], ["O", 0.1027, 0.3933, 0.7954], ["O", 0.0467, 0.1723, 0.2212], ["Mg", 0.3872, 0.1393, 0.8029], ["O", 0.405, 0.3927, 0.051], ["O", 0.6138, 0.0559, 0.1065], ["Mg", 0.2563, 0.1454, 0.2434], ["Mg", 0.285, 0.984, 0.9612], ["O", 0.9429, 0.1204, 0.4454], ["Mg", 0.8029, 0.3248, 0.0662], ["Mg", 0.6147, 0.8906, 0.5473], ["Mg", 0.242, 0.7282, 0.9323], ["Mg", 0.3088, 0.2477, 0.022], ["Mg", 0.1447, 0.212, 0.842], ["Mg", 0.3929, 0.9456, 0.6248], ["Mg", 0.6457, 0.3195, 0.7915], ["Mg", 0.4355, 0.0361, 0.128], ["O", 0.5447, 0.4479, 0.8654], ["Mg", 0.3679, 0.4679, 0.4595], ["Mg", 0.4239, 0.0877, 0.4074], ["Mg", 0.7594, 0.8797, 0.9357], ["Mg", 0.2456, 0.3536, 0.6935], ["N", 0.1034, 0.2039, 0.6383], ["O", 0.7827, 0.4955, 0.7416], ["Mg", 0.4388, 0.3191, 0.2271], ["Mg", 0.2454, 0.1881, 0.5298], ["O", 0.5363, 0.9093, 0.7041], ["O", 0.7679, 0.3079, 0.4487], ["Mg", 0.6093, 0.1601, 0.2415], ["O", 0.2379, 0.8853, 0.5998], ["O", 0.3307, 0.4962, 0.7397], ["O", 0.3644, 0.8401, 0.9434], ["N", 0.2347, 0.0744, 0.3975], ["O", 0.4489, 0.9282, 0.4641], ["Mg", 0.0761, 0.4156, 0.9596], ["O", 0.4166, 0.1068, 0.97], ["Mg", 0.1583, 0.0256, 0.6648], ["Mg", 0.0199, 0.1638, 0.0549], ["Mg", 0.8381, 0.9829, 0.3999], ["Mg", 0.5751, 0.3825, 0.0237], ["Mg", 0.8665, 0.4478, 0.4013], ["O", 0.2439, 0.5408, 0.3845], ["Mg", 0.9344, 0.7817, 0.8176], ["Mg", 0.1271, 0.7871, 0.6853], ["Mg", 0.0902, 0.5131, 0.353], ["Mg", 0.2605, 0.9071, 0.4369], ["N", 0.7516, 0.0037, 0.5688], ["N", 0.5926, 0.7686, 0.9984], ["O", 0.7567, 0.0978, 0.3029], ["O", 0.7113, 0.535, 0.3962], ["O", 0.3063, 0.2789, 0.8422], ["O", 0.6015, 0.3663, 0.6264], ["O", 0.0971, 0.4974, 0.1712], ["Mg", 0.2989, 0.6693, 0.3014], ["Mg", 0.9793, 0.3124, 0.7201], ["O", 0.8089, 0.7011, 0.6064], ["O", 0.1957, 0.7979, 0.3251], ["O", 0.5517, 0.1922, 0.4566], ["O", 0.015, 0.9204, 0.2351], ["Mg", 0.8822, 0.5535, 0.8702], ["N", 0.0155, 0.643, 0.7658], ["Mg", 0.799, 0.6933, 0.431], ["O", 0.5399, 0.6602, 0.7672], ["Mg", 0.3752, 0.4283, 0.8852], ["Mg", 0.9527, 0.8417, 0.0946], ["Mg", 0.8892, 0.2303, 0.3005], ["O", 0.7866, 0.7017, 0.8809], ["Mg", 0.4893, 0.567, 0.2033], ["Mg", 0.51, 0.8292, 0.3444], ["N", 0.9988, 0.9238, 0.694], ["O", 0.4627, 0.5746, 0.5565], ["Mg", 0.7505, 0.6938, 0.0651], ["O", 0.3411, 0.327, 0.5519], ["O", 0.4698, 0.8859, 0.1952], ["O", 0.4984, 0.4398, 0.3339], ["O", 0.9137, 0.4454, 0.997], ["O", 0.0196, 0.3601, 0.3598], ["O", 0.2719, 0.3108, 0.2064], ["O", 0.1977, 0.043, 0.8353], ["O", 0.141, 0.2758, 0.0184], ["Mg", 0.4814, 0.2327, 0.6095], ["O", 0.6456, 0.7768, 0.4302], ["Mg", 0.019, 0.7742, 0.3369], ["Mg", 0.0833, 0.6373, 0.0686], ["Mg", 0.872, 0.8579, 0.5921], ["Mg", 0.6788, 0.4461, 0.2466], ["O", 0.1912, 0.551, 0.9632], ["O", 0.4627, 0.6762, 0.3235], ["O", 0.8351, 0.3888, 0.2236], ["O", 0.9307, 0.8962, 0.9388], ["O", 0.8561, 0.1681, 0.07], ["Mg", 0.7839, 0.0422, 0.1418], ["Mg", 0.0149, 0.2735, 0.4999], ["O", 0.4379, 0.1487, 0.2501], ["Mg", 0.5931, 0.1248, 0.9495], ["O", 0.6079, 0.3106, 0.1738], ["O", 0.1359, 0.7924, 0.0509], ["Mg", 0.9184, 0.5711, 0.6427], ["O", 0.2581, 0.0261, 0.1211], ["O", 0.7807, 0.8738, 0.1133], ["O", 0.6895, 0.2747, 0.946], ["Mg", 0.1754, 0.8919, 0.1817], ["Mg", 0.9131, 0.0866, 0.627], ["Mg", 0.6535, 0.042, 0.7203], ["O", 0.6342, 0.5412, 0.1018], ["Mg", 0.0645, 0.057, 0.3411], ["O", 0.9376, 0.4154, 0.5759], ["O", 0.9905, 0.1546, 0.8818], ["Mg", 0.6164, 0.8891, 0.1187], ["O", 0.3477, 0.6301, 0.134], ["Mg", 0.5069, 0.8164, 0.8465], ["Mg", 0.5692, 0.622, 0.438], ["Mg", 0.3769, 0.6517, 0.6816], ["Mg", 0.2659, 0.481, 0.1141], ["Mg", 0.0271, 0.9958, 0.851], ["Mg", 0.5126, 0.4921, 0.6965], ["O", 0.9499, 0.6063, 0.3609], ["Mg", 0.431, 0.7699, 0.0802], ["Mg", 0.7782, 0.3681, 0.6161], ["Mg", 0.1071, 0.3269, 0.2144], ["O", 0.3567, 0.1069, 0.6369], ["O", 0.5509, 0.1748, 0.7643], ["Mg", 0.9252, 0.5147, 0.1637], ["Mg", 0.6042, 0.364, 0.4526], ["O", 0.9184, 0.6713, 0.1053], ["O", 0.7151, 0.0283, 0.875], ["Mg", 0.8234, 0.1629, 0.8894], ["Mg", 0.7105, 0.6528, 0.7299], ["O", 0.251, 0.7113, 0.7671], ["Mg", 0.7145, 0.15, 0.4723]]}, "structure_after_r2scan": {"lattice_angstrom": [[11.507, -0.29, 0.077], [-0.29, 11.53, 0.022], [0.077, 0.022, 11.889]], "sites_fractional": [["Mg", 0.1681, 0.556, 0.7865], ["O", 0.9075, 0.8431, 0.4352], ["Mg", 0.5983, 0.6162, 0.9168], ["O", 0.8266, 0.2258, 0.7184], ["O", 0.1066, 0.3885, 0.7995], ["O", 0.0438, 0.1768, 0.2245], ["Mg", 0.3842, 0.1296, 0.8029], ["O", 0.4052, 0.3825, 0.0475], ["O", 0.6146, 0.0546, 0.1049], ["Mg", 0.2549, 0.1558, 0.2447], ["Mg", 0.2735, 0.975, 0.9655], ["O", 0.9408, 0.1236, 0.4448], ["Mg", 0.7916, 0.3184, 0.0766], ["Mg", 0.6085, 0.8905, 0.5479], ["Mg", 0.2305, 0.735, 0.9125], ["Mg", 0.3113, 0.2333, 0.0111], ["Mg", 0.1442, 0.2127, 0.8417], ["Mg", 0.3853, 0.9432, 0.6196], ["Mg", 0.6505, 0.3269, 0.7928], ["Mg", 0.4332, 0.0372, 0.1259], ["O", 0.5487, 0.4524, 0.8652], ["Mg", 0.3675, 0.4656, 0.4553], ["Mg", 0.4214, 0.0892, 0.4009], ["Mg", 0.751, 0.8771, 0.938], ["Mg", 0.2488, 0.3488, 0.692], ["N", 0.1012, 0.202, 0.6377], ["O", 0.784, 0.4825, 0.7419], ["Mg", 0.443, 0.3223, 0.2208], ["Mg", 0.2445, 0.1839, 0.5287], ["O", 0.527, 0.9097, 0.6983], ["O", 0.7694, 0.3084, 0.4512], ["Mg", 0.6125, 0.1621, 0.2338], ["O", 0.2264, 0.8857, 0.5916], ["O", 0.3338, 0.4945, 0.7413], ["O", 0.3625, 0.8404, 0.9352], ["N", 0.233, 0.0745, 0.3933], ["O", 0.4454, 0.9284, 0.46], ["Mg", 0.0765, 0.4178, 0.9591], ["O", 0.4178, 0.1011, 0.9671], ["Mg", 0.1574, 0.0236, 0.6695], ["Mg", 0.0212, 0.1709, 0.0604], ["Mg", 0.8279, 0.9808, 0.4077], ["Mg", 0.5775, 0.3869, 0.0194], ["Mg", 0.8666, 0.4519, 0.3997], ["O", 0.2423, 0.5512, 0.4044], ["Mg", 0.9303, 0.7762, 0.8191], ["Mg", 0.1219, 0.7811, 0.6809], ["Mg", 0.0906, 0.5227, 0.3583], ["Mg", 0.2541, 0.9055, 0.4329], ["N", 0.7498, 0.004, 0.5706], ["N", 0.5884, 0.7724, 0.9918], ["O", 0.7509, 0.0949, 0.306], ["O", 0.713, 0.5363, 0.3997], ["O", 0.3097, 0.2735, 0.8392], ["O", 0.6032, 0.366, 0.6271], ["O", 0.1009, 0.5036, 0.1782], ["Mg", 0.3008, 0.6681, 0.3016], ["Mg", 0.9823, 0.313, 0.7174], ["O", 0.813, 0.694, 0.6054], ["O", 0.1953, 0.7958, 0.3165], ["O", 0.5476, 0.1921, 0.4603], ["O", 0.0163, 0.9212, 0.2317], ["Mg", 0.8805, 0.5431, 0.8704], ["N", 0.0165, 0.64, 0.7692], ["Mg", 0.8044, 0.6945, 0.4347], ["O", 0.5447, 0.6615, 0.7598], ["Mg", 0.377, 0.427, 0.8851], ["Mg", 0.9543, 0.843, 0.0937], ["Mg", 0.8896, 0.2338, 0.3091], ["O", 0.778, 0.6822, 0.8824], ["Mg", 0.4938, 0.5737, 0.203], ["Mg", 0.5106, 0.8337, 0.3408], ["N", 0.9945, 0.9201, 0.7008], ["O", 0.4684, 0.5699, 0.5537], ["Mg", 0.7525, 0.6912, 0.0724], ["O", 0.3452, 0.3258, 0.5532], ["O", 0.458, 0.8814, 0.1907], ["O", 0.5061, 0.4397, 0.3291], ["O", 0.9125, 0.4393, 0.9986], ["O", 0.0178, 0.365, 0.3644], ["O", 0.274, 0.3266, 0.2271], ["O", 0.1957, 0.0415, 0.8391], ["O", 0.1501, 0.288, 0.0266], ["Mg", 0.4808, 0.2288, 0.6121], ["O", 0.6513, 0.786, 0.4275], ["Mg", 0.018, 0.7782, 0.3356], ["Mg", 0.1021, 0.6469, 0.0822], ["Mg", 0.8706, 0.858, 0.5946], ["Mg", 0.6785, 0.4505, 0.2488], ["O", 0.19, 0.5606, 0.961], ["O", 0.4666, 0.6761, 0.3247], ["O", 0.8354, 0.3905, 0.2289], ["O", 0.9241, 0.8876, 0.9402], ["O", 0.8541, 0.1674, 0.0725], ["Mg", 0.7857, 0.0377, 0.149], ["Mg", 0.0176, 0.2778, 0.5016], ["O", 0.4396, 0.1516, 0.2465], ["Mg", 0.5926, 0.1215, 0.9467], ["O", 0.6166, 0.3133, 0.1646], ["O", 0.147, 0.8078, 0.0451], ["Mg", 0.9228, 0.5683, 0.6438], ["O", 0.254, 0.0431, 0.1171], ["O", 0.7766, 0.8684, 0.1187], ["O", 0.6898, 0.2755, 0.944], ["Mg", 0.179, 0.9004, 0.1835], ["Mg", 0.9142, 0.0891, 0.6264], ["Mg", 0.6553, 0.0453, 0.7202], ["O", 0.6404, 0.5478, 0.1078], ["Mg", 0.0591, 0.0574, 0.3409], ["O", 0.9447, 0.4145, 0.5801], ["O", 0.992, 0.1544, 0.8913], ["Mg", 0.6092, 0.8866, 0.1149], ["O", 0.3466, 0.622, 0.14], ["Mg", 0.5041, 0.8177, 0.8405], ["Mg", 0.5724, 0.6249, 0.4354], ["Mg", 0.3846, 0.6507, 0.6751], ["Mg", 0.2667, 0.4689, 0.1114], ["Mg", 0.02, 0.9956, 0.8537], ["Mg", 0.5085, 0.4865, 0.6931], ["O", 0.9527, 0.6134, 0.3719], ["Mg", 0.4205, 0.7648, 0.0691], ["Mg", 0.7813, 0.3595, 0.6155], ["Mg", 0.1078, 0.3342, 0.2262], ["O", 0.347, 0.1027, 0.6402], ["O", 0.5509, 0.1736, 0.7629], ["Mg", 0.9286, 0.5109, 0.1539], ["Mg", 0.6059, 0.3686, 0.4564], ["O", 0.9267, 0.6718, 0.1083], ["O", 0.7129, 0.0253, 0.8731], ["Mg", 0.8237, 0.166, 0.893], ["Mg", 0.7128, 0.6391, 0.725], ["O", 0.2556, 0.7128, 0.753], ["Mg", 0.7086, 0.1487, 0.4723]]}, "run_times": ["r²SCAN and HSE06 on the channel's crystal in our DFT code (8 atoms): 8 s on 16 vCPUs (Intel Xeon).", "melt, quench and vibrations of the glass with PET-MAD, 6 runs (133 atoms): 2,557 to 3,021 s each on 4 vCPUs (AMD EPYC).", "r²SCAN relaxation of the glass in our DFT code, 6 runs (133 atoms): 213 to 528 s each on 16 vCPUs (AMD EPYC).", "levels of the glass in our DFT code, once with HSE06 and twice with dielectric-dependent PBE0, 6 runs (133 atoms): 305 to 602 s each on 16 vCPUs (AMD EPYC).", "melt and quench of the insulator on the channel with PET-MAD, 10 runs (306 atoms): 1,238 to 1,796 s each on 16 vCPUs (AMD EPYC).", "r²SCAN relaxation of the stack in our DFT code, 10 runs (402 atoms): 287 to 547 s each on 16 vCPUs (Intel Xeon)."]}